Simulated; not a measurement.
{"formula": "C4H13Cl2N5O2", "space_group": "C2/c", "property": "spin–orbit splittings at the band edges", "method": {"name": "r²SCAN with spin–orbit coupling", "program": "dft", "known_error": "In our tests on 11 semiconductors with no atom heavier than tellurium, r²SCAN's split-off energies were typically 5% under the measured ones (in Carrier and Wei, arXiv:cond-mat/0403409), while its gaps are usually too narrow, and its spin splittings have had only one test against measurement (Sakano et al., arXiv:1205.3005)."}, "notes": ["The bands, and so the gap, were made self-consistent with spin–orbit coupling, with no atom moved.", "The crystal has an inversion, which with time reversal keeps every level twofold, so no band's spins are split.", "Coordinates of k are in the reciprocal axes of the conventional cell.", "The remaining notes are on the crystal's structure and ground state.", "In a crystal of molecules, the gap in r²SCAN+rVV10 was typically 35 to 45% narrower than by G₀W₀ in our tests."], "values": {"r²SCAN_gap_without_the_coupling_eV": 3.98, "r²SCAN_gap_with_the_coupling_eV": 3.98, "valence_top_at": "zone-boundary point k = (1, 0, 0)", "conduction_bottom_at": "zone-boundary point k = (0.5, 0.5, −0.5)", "valence_spin_splitting_meV": 0, "valence_spin_splitting_coefficient_α_eV_Å": 0, "conduction_spin_splitting_meV": 0, "conduction_spin_splitting_coefficient_α_eV_Å": 0}, "structure": {"cell": {"a": 13.697, "b": 8.398, "c": 9.258, "beta": 109.71}, "sites": [["C", "4e", 0, 0.0106, 0.25], ["C", "4e", 0, 0.6804, 0.25], ["C", "8f", 0.0596, 0.2351, 0.8785], ["H", "4e", 0, 0.5519, 0.25], ["H", "8f", 0.0463, 0.2299, 0.3434], ["H", "8f", 0.1058, 0.0112, 0.9693], ["H", "8f", 0.1252, 0.4211, 0.0183], ["H", "8f", 0.1648, 0.2316, 0.0949], ["H", "8f", 0.1594, 0.2955, 0.5712], ["H", "8f", 0.183, 0.3807, 0.4371], ["O", "8f", 0.1275, 0.3606, 0.4802], ["N", "4e", 0, 0.1664, 0.25], ["N", "8f", 0.0561, 0.0715, 0.8751], ["N", "8f", 0.1196, 0.3002, 0.0082], ["Cl", "8f", 0.2154, 0.053, 0.6773]], "relaxed_in": "r²SCAN+rVV10", "starting_structure": "a measured one from the Crystallography Open Database"}, "ground_state": {"method": "r²SCAN+rVV10", "program": "dft", "energy_above_hull_meV_per_atom": 75, "magnetic_order": "none"}, "notes_on_the_results": {"notes": ["Without the coupling, neither edge is a threefold level that lies clear of the other bands, so no split-off energy is given.", "The remaining notes are on the crystal's structure and ground state.", "Its volume ends 5% smaller than in the measured structure from which it began. The calculation leaves out thermal and zero-point expansion."]}, "run_times": {"this_property": ["r²SCAN single point, 2 runs (52 atoms): 6 s (24 k-points) and 11 s (72 k-points) on 16 vCPUs (AMD EPYC).", "r²SCAN single point with band energies, 3 runs (52 atoms, 24 k-points): from 7 s (bands at 8 k-points) to 16 s (bands at 59 k-points) on 16 vCPUs (AMD EPYC), summing to 33 s.", "r²SCAN+SOC single point with band energies (52 atoms, 24 k-points, with a search for the band edges over many further k-points): 19 s on 16 vCPUs (AMD EPYC).", "Together these used 18 vCPU-minutes."]}}